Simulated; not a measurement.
{"formula": "Sc3GaO6", "space_group": "R-3", "property": "Seebeck coefficient against doping and temperature", "of": {"carriers": "electrons"}, "method": {"name": "Boltzmann equation at a constant relaxation time, on HSE06's bands with spin–orbit coupling, as our own script fitted them to its levels and r²SCAN's", "program": "The DFT code and BoltzTraP2 26.3.1"}, "notes": ["BoltzTraP2 interpolated the bands from 222 k-points that symmetry leaves distinct, and misses further points near the edges by about 2 meV.", "Each mass is that of one parabolic band with as many electrons and the same conductivity or Seebeck coefficient.", "The values without an axis are for grains of all orientations side by side.", "While one sign of carrier conducts, the coefficient depends on how the relaxation time changes with energy, and not on its length. The second set of values has scattering in proportion to the density of states, which in doped crystals missed measurements by more, nearly always falling short, and sometimes had the wrong sign.", "Doping only moves the Fermi level in the static crystal's bands, which is crude at 10²¹ per cm³. Phonon drag and polarons are left out, and whether the crystal can be so doped or so heated isn't calculated.", "The remaining notes are on the crystal's structure and ground state.", "The gap in r²SCAN is typically 20 to 30% too narrow, by our tests."], "caution": "Some of these results are doubtful; see the notes after them.", "values": {"net_doping_per_cm3": [1e+18, 1e+19, 1e+20, 1e+21], "seebeck_coefficient_microvolt_per_K": {"300 K": [-712, -514, -318, -137], "600 K": [-784, -586, -388, -192], "900 K": [-823, -625, -427, -230]}, "seebeck_coefficient_with_scattering_by_density_of_states_microvolt_per_K": {"300 K": [-635, -438, -246, -91], "600 K": [-747, -549, -353, -170], "900 K": [-803, -605, -408, -216]}, "seebeck_coefficient_by_axis_microvolt_per_K": {"a": {"300 K": [-715, -516, -320, -137], "600 K": [-783, -585, -387, -191], "900 K": [-824, -626, -428, -232]}, "c": {"300 K": [-708, -510, -314, -138], "600 K": [-786, -588, -390, -196], "900 K": [-822, -623, -425, -228]}}, "conductivity_over_relaxation_time_1e18_per_ohm_m_s": {"300 K": [0.009, 0.09, 0.89, 7.6], "600 K": [0.0063, 0.063, 0.63, 5.7], "900 K": [0.0051, 0.051, 0.5, 4.7]}, "conductivity_over_relaxation_time_by_axis_1e18_per_ohm_m_s": {"a": {"300 K": [0.0086, 0.086, 0.84, 7.3], "600 K": [0.006, 0.06, 0.59, 5.4], "900 K": [0.0048, 0.048, 0.48, 4.5]}, "c": {"300 K": [0.01, 0.1, 0.97, 8.1], "600 K": [0.007, 0.07, 0.69, 6.3], "900 K": [0.0056, 0.056, 0.56, 5.2]}}, "fermi_level_above_the_conduction_band_bottom_eV": {"300 K": [-0.15, -0.09, -0.03, 0.05], "600 K": [-0.36, -0.24, -0.12, 0.01], "900 K": [-0.59, -0.41, -0.23, -0.04]}, "conductivity_mass_in_electron_masses": {"300 K": [3.1, 3.1, 3.2, 3.7], "600 K": [4.5, 4.5, 4.5, 4.9], "900 K": [5.6, 5.6, 5.6, 6.0]}, "seebeck_mass_in_electron_masses": {"300 K": [5.4, 5.4, 5.5, 5.4], "600 K": [4.8, 4.8, 4.7, 4.5], "900 K": [4.3, 4.3, 4.3, 4.1]}, "highest_power_factor_over_relaxation_time_1e10_W_per_m_K2_s": {"300 K": 15, "600 K": 21, "900 K": 25}, "doping_at_that_power_factor_per_cm3": {"300 K": 7e+20, "600 K": 1e+21, "900 K": 1e+21}, "seebeck_coefficient_at_that_power_factor_microvolt_per_K": {"300 K": -168, "600 K": -192, "900 K": -230}, "gap_of_these_bands_eV": 6.26}, "structure": {"cell": {"a": 8.773, "c": 10.228}, "sites": [["Sc", "18f", 0.0421, 0.2673, 0.2057], ["Ga", "3a", 0, 0, 0], ["Ga", "3b", 0, 0, 0.5], ["O", "18f", 0.0253, 0.2077, 0.4006], ["O", "18f", 0.0272, 0.1867, 0.8791]], "relaxed_in": "r²SCAN", "starting_structure": "a calculated one from the Alexandria database"}, "ground_state": {"method": "r²SCAN", "program": "dft", "energy_above_hull_meV_per_atom": 11, "magnetic_order": "none"}, "notes_on_the_results": {"notes": ["The bands are r²SCAN's, corrected by a fit to HSE06's own levels at 36 k-points. Near the edges the fit misses a point that is left out of it by about 6 meV, on average.", "The bands have a gap of 6.26 eV, against a gap of 4.96 eV in r²SCAN with spin–orbit coupling.", "Within 0.3 eV of their bottom, the conduction bands have minima at a point near k = (0, 0, 0.4) (2 valleys), at a point near k = (0.43, −0.25, 0.13) (6 valleys, 0.20 eV higher) and at Γ (one valley, 0.26 eV higher). Here k is in the reciprocal axes of the conventional cell. Valleys with a barrier of under 15 meV between them count as one.", "The highest power factor is sought among the dopings of 10¹⁷ to 10²¹ per cm³ that give the coefficient the carriers' own sign, and leave the Fermi level within 0.5 eV of the gap. At 600 and 900 K it is still rising at one of those limits.", "The remaining notes are on the crystal's structure and ground state.", "Learned potentials relaxed some other structures of this formula and put them higher, and DFT didn't calculate them, so one may still be lower."], "on_the_method": {"known_error": "In our only tests with gaps over 1 eV in r²SCAN, on three oxides and TiCoSb, whose gaps reach 2.2 eV, it fell short of all 14 measured coefficients, typically by a third."}}, "run_times": {"this_property": ["r²SCAN+SOC single point with band energies, 5 runs (20 atoms, 54 k-points): from 8 s (bands at 6 k-points) to 38 s (bands at 77 k-points) on 16 vCPUs, summing to 2.0 min.", "Gaussian-process model of a hybrid's correction to the bands, 3 runs: 3 s each on 4 vCPUs (Intel Xeon), summing to 9 s.", "HSE06+SOC single point with band energies, 4 runs (20 atoms, 3×3×3 k-mesh, light settings): from 53 s (bands at 6 k-points) to 70 s (bands at 9 k-points) on 32 vCPUs (AMD EPYC), summing to 4.1 min.", "BoltzTraP2, band interpolation and Boltzmann transport (20 atoms, 24 bands, 222 irreducible k-points): 8 s on 4 vCPUs (Intel Xeon).", "BoltzTraP2, band interpolation and search for valleys (20 atoms, 24 bands, 222 irreducible k-points): 3 s on 4 vCPUs (Intel Xeon).", "Together these used 2.7 vCPU-hours."]}}